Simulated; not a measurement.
{"formula": "Zr2CoRu", "space_group": "P4/mmm", "property": "magnetic ground state among collinear orders", "method": {"name": "r²SCAN", "program": "dft", "known_error": "On metals of V to Ni other than oxides and halides in our tests, it told rightly whether a magnet has a net moment or is an antiferromagnet in 82 of 96, made strong magnets' net moments 14% too large on average, and gave moments to 13 of 22 that have no magnetic order. Its competing phases and elements may have used any of our builds. Put on one zero, their energies agreed within 0.13 meV per atom in nine of ten, but about one magnetic run in fifty ended in another state."}, "notes": ["The moments are spins alone, and a site's is that within a sphere whose radius is about 0.4 of its atom's shortest bond.", "The polarisation is averaged over about 0.1 eV.", "Moments that are too large can reverse the polarisation's sign, as they do in iron.", "r²SCAN puts the magnetic metals Cr, Fe and Co too low in energy beside many of their compounds, so one that has been made can seem unstable, most of all where that element is among its competing phases.", "In our tests r²SCAN made most magnetic metals' net moments too large, a few by over half. A weak moment can be several times too large, and even a large one may not be real."], "caution": "Some of these results are doubtful; see the notes after them.", "values": {"magnetic_order": "ferromagnetic", "kind_of_order_is_decided_in_this_method": true, "net_moment_μB_per_formula_unit": 1.1, "magnetisation_T": 0.19, "site_moments_μB": {"Zr": -0.1, "Co": 1.53, "Ru": 0.06}, "spin_polarisation_at_fermi_level_percent": 61, "list_of_orders": [{"order": "parallel spins", "energy_meV_per_magnetic_atom": 0}, {"order": "spins opposed in 1/4 of the Co–Co pairs at 3.23 Å, half at 4.57 Å and none at 6.48 Å", "energy_meV_per_magnetic_atom": 17.1}, {"order": "spins opposed in half of the Co–Co pairs at 3.23 Å, half at 4.57 Å and none at 6.48 Å", "energy_meV_per_magnetic_atom": 47}, {"order": "spins opposed in none of the Co–Co pairs at 3.23 Å, none at 4.57 Å and all at 6.48 Å", "energy_meV_per_magnetic_atom": 66}, {"order": "spins opposed in all of the Co–Co pairs at 3.23 Å, none at 4.57 Å and none at 6.48 Å", "energy_meV_per_magnetic_atom": 121}]}, "structure": {"cell": {"a": 3.235, "c": 6.475}, "sites": [["Zr", "2g", 0, 0, 0.2465], ["Co", "1c", 0.5, 0.5, 0], ["Ru", "1d", 0.5, 0.5, 0.5]], "relaxed_in": "r²SCAN", "starting_structure": "a calculated one from the Alexandria database"}, "ground_state": {"method": "r²SCAN", "program": "dft", "energy_above_hull_meV_per_atom": 11}, "notes_on_the_results": {"notes": ["By their coarse meshes of k-points, the list's energies can be several meV off.", "This is the lowest state found from nine collinear starts. The list's distances and energies, per Co, are from rougher runs with fewer k-points, on the structure relaxed from parallel spins. With the two compared states relaxed and with the full k-points, the best other state lies 11.4 meV per Co higher. The best other state turns over less often than the simplest orders do, as with two layers up and two down, or unevenly, as with one spin in four. Against parallel spins, the lowest of the simplest lies at +65 meV per Co with the full k-points. The list leaves out further states, from +76 up."]}}